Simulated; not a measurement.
{"formula": "ZnMnN", "space_group": "R3m", "property": "plasma frequency and Fermi velocity", "method": {"name": "r²SCAN", "program": "The DFT code and BoltzTraP2 26.3.1", "known_error": "In our tests on 28 metals, its plasma frequencies missed the measured ones by 13% in the median and were mostly too high, most of all in the magnets Fe and FeSn, at 1.7 and 2.6 times the measured."}, "notes": ["BoltzTraP2 interpolated the bands from 861 irreducible k-points. The sums over the Fermi surface are at 300 K, without spin–orbit coupling, averaged over magnetic domains. The plasma frequency is Drude's, unscreened. All electrons are taken to have one mean free path λ, which isn't calculated. Correlations that make electrons heavier are left out.", "These are the figures of the magnetic order that is given, and can change much with that order.", "The remaining notes are on the crystal's structure and ground state.", "r²SCAN can give a metal moments that are too large, or that the real one lacks, and can choose the wrong order."], "caution": "The crystal's structure or ground state is in some doubt; see the notes after the results.", "values": {"plasma_frequency_eV": 3.23, "rms_fermi_velocity_1e5_m_per_s": 3.56, "resistivity_times_mean_free_path_1e-16_ohm_m2": 17.7, "lowest_plasma_frequency_eV": 2.1, "highest_plasma_frequency_eV": 3.67, "resistivity_times_mean_free_path_along_best_axis_1e-16_ohm_m2": 13.9, "resistivity_times_mean_free_path_along_worst_axis_1e-16_ohm_m2": 39.3}, "structure": {"cell": {"a": 2.879, "c": 14.817}, "sites": [["Zn", "3a", 0, 0, 0], ["Mn", "3a", 0, 0, 0.475], ["N", "3a", 0, 0, 0.8687]], "relaxed_in": "r²SCAN", "starting_structure": "a calculated one from the Alexandria database"}, "ground_state": {"method": "r²SCAN", "program": "dft", "energy_above_hull_meV_per_atom": 132, "magnetic_order": "antiferromagnetic"}, "notes_on_the_results": {"notes": ["The plasma frequency is 3.67 eV in the ab plane and 2.10 along c, with a root mean square of 3.23. On their own k-mesh, these sums have 0.37 states per eV and atom at the Fermi level.", "The resistivity times λ is 13.9 × 10⁻¹⁶ Ω m² in the ab plane and 39.3 along c, with a harmonic mean of 17.7.", "The remaining notes are on the crystal's structure and ground state.", "In its magnetic order, a distortion strains the crystal by up to 1.3% and shifts atoms by up to 0.02 Å, which is averaged out in the structure that is given."]}, "run_times": {"this_property": ["r²SCAN single point with band energies, 3 runs (6 atoms, 3,456 k-points, spin-polarised): from 34 s (bands at 320 k-points) to 43 s (bands at 861 k-points) on 16 vCPUs (AMD EPYC), summing to 1.9 min.", "BoltzTraP2, band interpolation and Boltzmann transport, 2 runs (6 atoms, 4 bands): 5 s (282 irreducible k-points) and 7 s (861 irreducible k-points) on 4 vCPUs (Intel Xeon).", "Together these used 31 vCPU-minutes."]}}